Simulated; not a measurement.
{"step": "C6H6* → cyclo[CCHCHCHCHCH]* + H*", "abbreviations": {"C6H6": "benzene, C6H6"}, "face": "Rh(111)", "about": "Part of a network of reactions for the thermal atomic layer deposition of Rh on itself. The slab was cut from the crystal at rev-vdW-DF2's lattice (a = 3.811 Å), and is 6.6 Å thick, with its lowest 50% of atoms held. In rev-vdW-DF2's tests of this slab with Cl, CO and an adatom, a finer k-mesh than the energies' moved an energy of adsorption by up to 0.01 eV (0.6%), a wider cell (where the site was the same) by 0.04 eV (2.1%), and more held layers by 0.06 eV (3.0%), where the percentages are of those energies' mean size. The clean slab has no moment in rev-vdW-DF2, but r²SCAN+rVV10 has a magnetic state that is 3 meV an atom lower, which isn't used.", "method": "Plane-wave PAW DFT in our DFT code. rev-vdW-DF2 made the structures and vibrations, from starts that learned potentials proposed, and r²SCAN+rVV10, optB88-vdW and RPBE are single points on those structures. optB88-vdW is close kin to rev-vdW-DF2, so their agreement shows little, and RPBE has no dispersion, so it binds large fragments too weakly. A star marks what is adsorbed. Each fragment is alone in its cell on a clean face, where a film that grows is crowded and rough. Energies are electronic, with no zero-point energy unless they say so. The slab is Rh64, with its lowest 32 atoms held, in a cell of 1.01 nm² by 22.5 Å, with a dipole correction. Its k-mesh is 2×2 shifted for structures and 3×3 shifted for energies, which are extrapolated from a Gaussian smearing of 0.2 eV. Each energy had a search for lower electronic states. rev-vdW-DF2's also tested for a magnet, and the other methods have spin only where it found one. Wavenumbers are with the slab held still, so by the reduced mass the stretch of a bond to one of its atoms is too low, by up to about half where that atom is much the lighter. Reactants and products are each at their lowest found, and apart, from runs that aren't among those timed here. Free molecules and solids were relaxed in rev-vdW-DF2 too, in cells and meshes of their own, and each method has one cutoff for them and the slab. Atoms count as bonded within 1.22 times the sum of their covalent radii plus 0.1 Å, and hollows of different stacking aren't told apart.", "search": "The learned potential PET-MAD began 18 scans and 40 guesses with the bonds half made, and refined the lowest, which it also tried at 24 other places. Another learned potential climbed from 32 copies of the lowest tops. DFT tried 4 of the lowest paths, and a lower one may exist. Moves between sites and conformers are taken to be faster than the step. One calculator jumped between all these structures, which is the likely cause of any warning on its trajectory's energy.", "known_errors": ["Against 15 barriers of small molecules on Ru, Rh, Ir and NiAl, derived from measurements (three are those of functionals that match molecular beams, one of them RPBE), the mean absolute error was 0.41 eV (46% of the mean size) in rev-vdW-DF2, 0.50 (55%) in r²SCAN+rVV10, 0.35 (39%) in optB88-vdW and 0.16 (18%) in RPBE. On average rev-vdW-DF2 put the 7 from the gas 0.56 eV (77%) too low, the 5 splittings on the surface 0.29 eV (31%) too low and the 3 recombinations 0.28 eV (22%) too high. In rev-vdW-DF2, 29 differences between them of over 0.2 eV (0.87 on average) were 58% off, and 86% had the right sign. So rev-vdW-DF2 missed our pass mark (0.2 eV and 25%, with differences under 50% off and 85% right in sign). RPBE met it. Trends between faces are barely tested. No measured case had a halogen, a precursor or a large ligand, or was on Mo or a silicide.", "A random 162 steps were searched again on PET-MAD alone, about three times as hard and from another seed. In rev-vdW-DF2 its top was over 0.1 eV lower (about 14% of a typical barrier) in 24, and that much higher in 11. Only 10 of the lower ones were converged saddles that lead to the products, and those were at most 0.5 eV lower.", "As a test of the program alone, VASP made r²SCAN+rVV10 single points on the same structures for 1099 steps of smaller fragments without spin. Its barriers differed from our DFT code's by a mean 0.004 eV (0.6% of their mean size), and by at most 0.03."], "outcome": "The top is a saddle that was converged on DFT's forces, with a negative curvature along its mode. DFT relaxations from its two sides gave the structures before and after it. Those could stop at 0.05 eV/Å, so either may be a shelf and no true minimum.", "top_above_the_reactants_eV": {"rev-vdW-DF2": 1.13, "r²SCAN+rVV10": 1.11, "optB88-vdW": 1.22, "RPBE": 1.21, "range": "0.11 eV, 9% of their mean size (0.11 eV without RPBE)"}, "top_above_the_free_molecule_eV": {"rev-vdW-DF2": -1.27, "r²SCAN+rVV10": -1.7, "optB88-vdW": -0.99, "RPBE": 0.6, "range": "2.30 eV, 202% of their mean size (0.71 eV without RPBE)", "signs": "differ, but only by RPBE's"}, "reaction_energy_eV": {"rev-vdW-DF2": 0.63, "r²SCAN+rVV10": 0.56, "optB88-vdW": 0.72, "RPBE": 0.7, "range": "0.16 eV, 25% of their mean size (0.16 eV without RPBE)", "signs": "agree"}, "rates": {"about": "By transition-state theory, at kT/h over the highest in free energy of the top and the two sides, with no tunnelling, diffusion or count of equivalent paths. Where two fragments meet, a constant is per site, and is to be multiplied by both coverages. The adsorbate's atoms vibrate harmonically on a rigid slab, with imaginary modes and those under 50 cm⁻¹ raised to that, which understates the entropy of what is loosely bound.", "°C": [200, 300, 400], "forward": {"rev-vdW-DF2_zero_point_change_to_the_top_eV": -0.18, "rev-vdW-DF2_prefactor_over_the_top_at_300_°C_per_s": "1.7e+13", "log10_rate_constant_per_s": {"rev-vdW-DF2": [3.0, 4.9, 6.2], "r²SCAN+rVV10": [3.2, 5.1, 6.4], "optB88-vdW": [2.1, 4.1, 5.5], "RPBE": [2.2, 4.2, 5.6], "range": [1.1, 1.0, 0.9], "range_without_RPBE": [1.1, 1.0, 0.9]}}, "backward": {"rev-vdW-DF2_zero_point_change_to_the_top_eV": -0.02, "rev-vdW-DF2_prefactor_over_the_top_at_300_°C_per_s": "1.4e+13", "log10_rate_constant_per_s": {"rev-vdW-DF2": [8.0, 9.0, 9.6], "r²SCAN+rVV10": [7.5, 8.5, 9.3], "optB88-vdW": [8.0, 8.9, 9.6], "RPBE": [7.9, 8.9, 9.6], "range": [0.5, 0.5, 0.3], "range_without_RPBE": [0.5, 0.5, 0.3]}}, "from_the_gas": {"about": "Of an ideal gas that is trapped at every collision, and then either leaves or takes this step, on 15 sites a nm².", "collisions_per_site_and_s_at_10_Pa": [9100.0, 8300.0, 7700.0], "log10_chance_per_collision": {"rev-vdW-DF2": [0.0, 0.0, 0.0], "r²SCAN+rVV10": [0.0, 0.0, 0.0], "optB88-vdW": [0.0, 0.0, 0.0], "RPBE": [-9.0, -8.1, -7.4], "range": [9.0, 8.1, 7.4], "range_without_RPBE": [0.0, 0.0, 0.0]}}}, "in_rev-vdW-DF2": {"apart": {"C6H6*": "C to 1 Rh (×6)", "cyclo[CCHCHCHCHCH]*": "C to 3 Rh; C to 1 Rh (×5)", "H*": "H to 3 Rh"}, "along_the_path": {"before": {"eV_against_the_top_on_the_structures_mesh": -1.1, "parting_C3–H4_Å": 1.1, "bonded": "C to 1 Rh (×6)"}, "top": {"eV_against_the_top_on_the_structures_mesh": 0.0, "parting_C3–H4_Å": 1.72, "bonded": "C to 1 Rh (×5); C to 3 Rh; H to 1 Rh"}, "after": {"eV_against_the_top_on_the_structures_mesh": -0.43, "parting_C3–H4_Å": 2.89, "bonded": "C to 1 Rh (×5); C to 3 Rh; H to 3 Rh"}}, "at_the_top": {"bonds_to_the_slab_Å": {"C1–Rh(s)": [2.1], "C3–Rh(s)": [2.0, 2.45, 2.45], "H4–Rh(s)": [1.62], "C5–Rh(s)": [2.1], "C7–Rh(s)": [2.31], "C9–Rh(s)": [2.16], "C11–Rh(s)": [2.31]}, "own_bonds_Å": {"C1–C3": 1.45, "C3–C5": 1.45, "C5–C7": 1.43, "C7–C9": 1.46, "C1–C11": 1.43, "C9–C11": 1.46}, "bader_charge_e": -0.18, "bader_charges_e": {"C1": -0.07, "C3": -0.14, "C5": -0.07, "C7": -0.07, "C9": -0.07, "C11": -0.07}, "work_function_eV": {"clean": 5.43, "with_it": 4.39}, "d_band_centre_of_the_bonded_atoms_when_clean_eV": -1.77, "largest_move_of_a_slab_atom_Å": 0.23, "wavenumbers_cm-1": "789i 89 155 160 273 299 363 405 469 511 542 575 628 751 768 787 853 861 886 940 950 964 1084 1105 1191 1294 1333 1333 1367 1397 1842 3025 3048 3049 3058 3059", "structure_Å": "C1 0.00 0.00 2.14; H2 -0.09 1.03 2.48; C3 -1.17 -0.76 1.76; H4 -2.66 0.09 1.78; C5 -1.25 -2.16 2.14; H6 -2.19 -2.61 2.48; C7 -0.01 -2.87 2.22; H8 -0.01 -3.91 2.57; C9 1.27 -2.17 2.17; H10 2.12 -2.67 2.66; C11 1.24 -0.72 2.22; H12 2.13 -0.19 2.57; Rh(s) 0.51 -0.11 0.11; Rh(s) -0.90 -2.56 0.11; Rh(s) -2.29 -0.13 0.22; Rh(s) 1.83 -2.50 0.11"}}, "notes": ["No barrier was sought between the gas and its adsorbed state."], "run_times": ["a search for a fragment's poses with the learned potential PET-MAD (76 atoms): 864 s on 16 vCPUs (AMD EPYC).", "a search for a step's saddles with the learned potential PET-MAD (76 atoms): 1,055 s on 16 vCPUs (AMD EPYC).", "rev-vdW-DF2 search for a saddle and its ends in our DFT code, with the learned potential PET-MAD choosing the steps, 2 runs (76 atoms): 390 to 1,451 s each on 16 vCPUs (AMD EPYC, Intel Xeon).", "rev-vdW-DF2 relaxation of a slab in our DFT code (64 atoms): 27 s on 16 vCPUs (AMD EPYC).", "rev-vdW-DF2 single point on a slab in our DFT code, with a search for lower electronic states, 3 runs (64 to 76 atoms): 21 to 328 s each on 16 vCPUs (AMD EPYC).", "r²SCAN+rVV10 single point on a slab in our DFT code, with a search for lower electronic states, 2 runs (64 to 76 atoms): 103 to 155 s each on 16 vCPUs (AMD EPYC).", "optB88-vdW single point on a slab in our DFT code, with a search for lower electronic states, 2 runs (64 to 76 atoms): 43 to 69 s each on 16 vCPUs (AMD EPYC).", "RPBE single point on a slab in our DFT code, with a search for lower electronic states, 2 runs (64 to 76 atoms): 26 to 41 s each on 16 vCPUs (AMD EPYC).", "searches for saddles and their ends with a learned potential, and not DFT (76 atoms): 14 s on one shared H100.", "rev-vdW-DF2 force constants of an adsorbate by finite differences in our DFT code, 2 runs (76 atoms): 538 to 670 s each on 16 vCPUs (AMD EPYC)."]}